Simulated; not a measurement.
{"formula": "Sc3Mg3In2", "space_group": "Pm", "property": "orbital make-up of the electronic states", "method": {"name": "r²SCAN, with Löwdin's projections of the states", "program": "our DFT code", "known_error": "In our tests on 61 crystals, our DFT code and VASP agreed within 0.05 eV on a centre and 1 point on a share nine times in ten, but another choice of orbitals often changes a share by 10 to 60% of itself, and typically moves a centre by 0.1 eV, or by 0.3 for an early metal's d and 0.7 for a metal's p."}, "notes": ["Our DFT code projects the states on free atoms' orbitals, made orthogonal by Löwdin's method, and our own script averages over energy, so counts and shares are approximate.", "A shell's centre is the mean energy of the middle 80% of its filled states, over all its element's atoms, and its marks are the means around their 10% and 90% points. Its count includes its share of the bonds, so a formally empty shell has one too.", "Energies are from the Fermi level, and states are counted down to −17 eV. A shell may have gaps between its marks, so its centre is a mean and needn't be a level. Weight in a distant band can pull a mark far out, and the centre too.", "Densities of states are of both spins, and are converged to about 5%, except beside narrow peaks and in dips. Those at the Fermi level are averaged over about 0.1 eV, so beside a steep edge they take in its tail.", "The rest of the states lies in shells that aren't named, such as most elements' outer s, or in no orbital, as between the atoms. Most metals' empty p shells aren't projected on, so their neighbours' counts and shares take in part of that weight.", "The d shell of Sc is wide enough to take in part of the neighbours' states, so its weight in the filled states and at the Fermi level can be too high.", "These states are calculated without spin–orbit coupling, which would split In 5p."], "values": {"filled_shells": {"Sc 3d": {"electrons_per_atom": 2.0, "centre_eV": -1.31, "lower_mark_eV": -3.9, "upper_mark_eV": -0.2}, "In 5s": {"electrons_per_atom": 1.4, "centre_eV": -5.92, "lower_mark_eV": -7.4, "upper_mark_eV": -3.0}, "In 5p": {"electrons_per_atom": 3.2, "centre_eV": -2.23, "lower_mark_eV": -4.5, "upper_mark_eV": -0.7}}, "states_at_the_fermi_level_per_eV_per_atom": 0.61, "mean_states_per_eV_per_atom_in_ranges_from_the_fermi_level": {"−1.5 to 0 eV": 0.62, "−0.3 to 0 eV": 0.64, "0 to 0.3 eV": 0.54, "0 to 1.5 eV": 0.85}, "shares_at_the_fermi_level_percent": {"Sc 3d": 70, "In 5p": 11, "In 5s": 1, "the rest": 19}, "states_at_the_fermi_level_per_eV_per_atom_of_its_element": {"Sc 3d": 1.13, "In 5s": 0.014, "In 5p": 0.27}}, "structure": {"cell": {"a": 6.19, "b": 5.055, "c": 6.249, "beta": 114.44}, "sites": [["Sc", "1a", 0, 0, 0], ["Sc", "1a", 0.4616, 0, 0.5096], ["Sc", "1b", 0.6629, 0.5, 0.2944], ["Mg", "1a", 0.9589, 0, 0.4939], ["Mg", "1b", 0.1872, 0.5, 0.7885], ["Mg", "1b", 0.6969, 0.5, 0.7989], ["In", "1a", 0.5001, 0, 1.003], ["In", "1b", 0.1649, 0.5, 0.2972]], "relaxed_in": "r²SCAN", "starting_structure": "a calculated one from the Open Quantum Materials Database"}, "ground_state": {"method": "r²SCAN", "program": "our DFT code", "energy_above_hull_meV_per_atom": 25, "magnetic_order": "none"}, "notes_on_the_results": {"notes": ["Within 1.5 eV of the Fermi level the density of states, per eV and atom and averaged over about 0.1 eV, is highest (1.26) at the upper end of that range. Within 1.5 eV of the Fermi level it is lowest (0.40) at −0.60 eV."]}, "run_times": {"this_property": ["Our DFT code, r²SCAN single point with density of states (8 atoms, 294 k-points, 1,872-point k-mesh for the density of states): 78 s on 16 vCPUs (AMD EPYC)."]}}